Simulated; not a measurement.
{"formula": "VF3", "space_group": "P2_1/c", "property": "orbital make-up of the electronic states", "method": {"name": "r²SCAN+U (U = 1 eV on V), with Löwdin's projections of the states", "program": "our DFT code", "known_error": "In our tests on eleven compounds of Cr to Ni, VASP's U, which acts on other orbitals than our DFT code's, gave the d states 1 to 9 points more of the valence edge, in one made the lowest empty state another band's, and moved the d states' centre up by up to 0.4 eV and the anion's p down by up to 0.6 in the five where those were compared, while another choice of orbitals often changes a share by 10 to 60% of itself."}, "notes": ["Our DFT code projects the states on free atoms' orbitals, made orthogonal by Löwdin's method, and our own script averages over energy, so counts and shares are approximate.", "A shell's centre is the mean energy of the middle 80% of its filled states, over all its element's atoms, and its marks are the means around their 10% and 90% points. Its count includes its share of the bonds, so a formally empty shell has one too.", "What a shell has below the lowest energy that is counted, as in the 2s bands of N, O and F, is left out, so its count can be short.", "Energies are from the valence-band top, and states are counted down to −12 eV. A shell may have gaps between its marks, so its centre is a mean and needn't be a level. Weight in a distant band can pull a mark far out, and the centre too.", "The U lowers the filled states of the shell that it acts on and raises the empty ones, so these figures depend on its size.", "The shares of the highest filled and the lowest empty state are means over any states that are degenerate with them. Those within 0.3 eV can differ, since a flatter band nearby can outweigh that state.", "The rest of the states lies in shells that aren't named, such as most elements' outer s, or in no orbital, as between the atoms. Most metals' empty p shells aren't projected on, so their neighbours' counts and shares take in part of that weight.", "The remaining notes are on the crystal's structure and ground state.", "In our tests on five chlorides and bromides, the gap in r²SCAN with a U was up to 1.5 eV too narrow. We have tested no fluoride, whose gap may be several eV too narrow.", "r²SCAN+U can choose the wrong magnetic order, or give one to a crystal that really has none.", "With a U, an order of the d orbitals can distort a crystal far more than it really does."], "caution": "The crystal's structure or ground state is in some doubt; see the notes after the results.", "structure": {"cell": {"a": 7.448, "b": 5.143, "c": 5.358, "beta": 90.32}, "sites": [["V", "2a", 0, 0, 0], ["V", "2b", 0.5, 0, 0], ["F", "4e", 0.049, 0.1859, 0.302], ["F", "4e", 0.2505, 0.5999, 0.4775], ["F", "4e", 0.4489, 0.1946, 0.311]], "relaxed_in": "r²SCAN+U (U = 1 eV on V)", "starting_structure": "a calculated one from the Materials Project"}, "values": {"filled_shells": {"V 3d": {"electrons_per_atom": 2.9, "centre_eV": -2.69, "lower_mark_eV": -6.8, "upper_mark_eV": -0.3}, "F 2p": {"electrons_per_atom": 5.6, "centre_eV": -5.23, "lower_mark_eV": -6.8, "upper_mark_eV": -4.0}}, "shares_within_0.3_eV_of_the_valence_band_top_percent": {"V 3d": 78, "F 2p": 19, "the rest": 2}, "shares_within_0.3_eV_of_the_conduction_band_bottom_percent": {"V 3d": 87, "F 2p": 11, "the rest": 2}, "shares_of_the_highest_filled_state_percent": {"V 3d": 77, "F 2p": 20, "the rest": 3}, "shares_of_the_lowest_empty_state_percent": {"V 3d": 89, "F 2p": 9, "the rest": 2}, "other_spins_edge_below_the_valence_band_top_eV": 3.8, "other_spins_edge_above_the_conduction_band_bottom_eV": 1.16, "top_and_bottom_have_opposite_spins": false}, "ground_state": {"method": "r²SCAN+U", "program": "our DFT code", "energy_above_hull_meV_per_atom": 0, "magnetic_order": "ferromagnetic"}, "notes_on_the_results": {"notes": ["The remaining notes are on the crystal's structure and ground state.", "The crystal's structure is within 0.1 Å of space group Pnma.", "The crystal's relaxation began in space group Pnma with 16 atoms in the primitive cell, and didn't keep that symmetry.", "The electrons with a U may settle in several states, and this is the lowest that a search found in this cell."]}, "run_times": {"this_property": ["Our DFT code, r²SCAN+U single point with density of states (16 atoms, 100 k-points, 968-point k-mesh for the density of states, spin-polarised): 55 s on 16 vCPUs (AMD EPYC)."]}}